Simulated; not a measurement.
{"formula": "In2AsP", "space_group": "I-42d", "property": "point defect", "of": {"defect": "C on P's site"}, "method": {"name": "HSE06 supercell at one k-point, with the atoms held where r²SCAN+rVV10 left them after a search in PBEsol, and corrected for its size", "program": "VASP 6.6.1, with our DFT code for the band gap and the permittivities, and pydefect 0.10.1 for the correction", "known_error": "Only two deep acceptors' levels were checked, which were 0.06 and 0.13 eV deeper than measured."}, "notes": ["Charges from +1 to −1 were calculated, in a supercell of 48 atoms whose images lie 11.2 Å apart. There, at one mean-value k-point, away from Γ, VASP relaxed eight defect structures with PBEsol, and then, with r²SCAN+rVV10, the best at each charge that the defect held. A relaxation stops, often at its first step in the second functional, once it is predicted to gain under 4 meV more in the first or 8 meV in the second, and that gain is counted. One that runs out of steps may have up to 50 meV left. The size correction (after Kumagai and Oba) uses a static permittivity of 13.9.", "Only the nearest neighbours are listed, so longer bonds may be left out.", "A shallow level's depth isn't the hybrid's own, since the model takes its mass and permittivity from the study in r²SCAN."], "caution": "Some of these results are doubtful; see the notes after them.", "structure": {"cell": {"a": 5.984, "c": 11.958}, "sites": [["In", "8d", 0.2606, 0.25, 0.125], ["As", "4a", 0, 0, 0], ["P", "4b", 0, 0, 0.5]], "relaxed_in": "r²SCAN+rVV10", "starting_structure": "a calculated one from the Alexandria database"}, "values": {"host_band_gap_eV": 0.91, "stable_charges": [0, -1], "transition_levels": [{"charges": "0/-1", "above_valence_band_eV": 0.03, "below_conduction_band_eV": 0.88, "kind": "shallow acceptor"}]}, "ground_state": {"method": "r²SCAN+rVV10", "program": "our DFT code", "energy_above_hull_meV_per_atom": 2, "magnetic_order": "none"}, "notes_on_the_results": {"notes": ["VASP then ran HSE06 on two of the defect's structures and on the perfect cell, with the atoms held. Those are the states that were stable in r²SCAN or might become so, and the hybrid hasn't tested any other charge. The valence-band top is the perfect cell's highest level, moved by r²SCAN's step from its k-point to the true top, and the gap of 0.9 eV is HSE06's by our DFT code.", "As the Fermi level rises through the gap, the defect's charge goes from 0 to −1. (0/−1) is shallow: no deeper state of its hole was found, and a hydrogen-like model with a calculated band mass of 0.37 free-electron masses binds it by roughly 0.026 eV. No positive state was found to be stable in the gap.", "Counting from the valence-band top, the study from r²SCAN+rVV10's energies, in the same gap, has (0/−1) shallow, about 0.026 eV from the valence-band top by a hydrogen-like model.", "At a charge of −1, it has 4 In at 2.22 Å, where P had 4 In at 2.55 Å.", "In HSE06 some of the charge is in a band at a charge of 0, so that state is left out.", "These further numbers aren't settled. A state at a charge of 0 isn't counted, since some of the charge is in a band. If it is counted, then by HSE06's own states, at 0 and −1, (0/−1) lies 0.12 eV above the valence-band top. The energy of so spread a hole depends on the cell. At its one k-point, the perfect crystal's highest filled level lies 0.15 eV below the valence-band top, and the hole gains up to 0.10 eV by exchange with itself.", "The remaining notes are on the crystal's structure and ground state.", "At its size, the gap in r²SCAN+rVV10 is typically 20 to 40% too narrow, by our tests, and can be under half the real one."]}, "run_times": {"this_property": ["Our DFT code, r²SCAN single point, 2 runs (8 atoms): 8 s (75 k-points) and 11 s (200 k-points) on 4 vCPUs (AMD EPYC).", "Our DFT code, r²SCAN single point with band energies, 3 runs (8 atoms): from 8 s (147 k-points, bands at 3 k-points) to 22 s (147 k-points, bands at 70 k-points) on 4 vCPUs (AMD EPYC), summing to 42 s.", "Our DFT code, HSE06 single point (8 atoms, 75 k-points): 27 s on 16 vCPUs (AMD EPYC).", "Our DFT code, r²SCAN DFPT Γ-point phonons, permittivity and Born charges with their ground state (8 atoms, 200 k-points, further k-points of its own for the field's response): 44 s on 16 vCPUs (AMD EPYC).", "pydefect, finite-size charge corrections, 8 runs: 2 s each on 4 vCPUs, summing to 16 s.", "Its runs, timed or not, include those on the perfect crystal, and the semilocal search for the defect's structures."]}}